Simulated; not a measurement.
{"material": "amorphous SiO₂/largely crystalline HfO₂ with an oxide layer of 50% Ba and 50% Y", "family": "dipole layers between amorphous silica and largely crystalline hafnia", "design": {"dopant": "Y", "codopant": "Ba", "share": 50}, "added_cations_1e14_per_cm2": {"Ba": 3.63, "Y": 3.63}, "method": "Learned potentials made this structure. NEP89 quenched the two films, and PET-MAD relaxed them, and then, with every mass set to 25 u, melted the middle of the stack at 5000 K, held it at 3200 K for 4.5 ps, cooled it to 1400 K in 9 ps and then to 100 K, and relaxed it. r²SCAN at 500 eV (PAW, Γ point, dipole correction) then relaxed it for up to 12 steps, towards 0.12 eV/Å. Atoms tagged 0 stayed where the potentials put them, and those tagged 2 moved as one body. The undoped stacks' and crystalline oxides' values were calculated beforehand in the DFT code, with the same PAW files. A threshold shift is the vacuum step of a blank, which is the same stack with a layer of HfO₂, less this stack's.", "check_against_measurements": "This method missed its check: for six elements, differences between mean shifts were 0.32 V off, where 0.25 was allowed and predicting no change gives 0.44. That supports a large change's direction, and not its size. The other quantities are unchecked. No measured shift was compared for Ba. Measured with Y alone, in other stacks: −0.14 V for 0.1 nm of its oxide, and −0.22 V for 0.7 nm (Zheng et al., IEEE Transactions on Electron Devices, 2022).", "limits": "There is no silicon channel, gate metal or fixed charge, and the layer was put at the interface by hand. The potentials have no explicit long-range electrostatics. PET-MAD's energies favour large dipoles more than r²SCAN's do, so it probably exaggerates differences between layers. The slab's free faces can set its gap. The melt's height is fixed by an assumed volume for each oxide, which the added thickness mostly repeats.", "note": "This is one small glass. Its step scatters from glass to glass by 0.6 to 1.2 V, depending on the layer, so only the mean of many is a prediction. A state's shares are as the DFT code divides it among the atoms, and another division would give other shares.", "zero_of_the_shifts": "The blank only adds HfO₂ to HfO₂, which should shift nothing, yet its vacuum step lies 0.26 ± 0.05 V from that of the stack with no layer, for an unknown cause. So the zero of these shifts is unsure by about that much, and those from the blank were mostly more negative than the measured ones.", "threshold_shift_of_all_cells_V": {"mean": -1.091, "standard_error": 0.063, "cells": 128, "mean_from_the_stack_with_no_layer": -0.827}, "r2SCAN": {"vacuum_step_hafnia_less_silica_eV": -0.207, "slab_gap_eV": 4.146, "highest_filled_state_shares": {"O": 0.96, "Si": 0.0, "Hf": 0.04, "Y": 0.0, "Ba": 0.0}, "lowest_empty_state_shares": {"O": 0.66, "Si": 0.11, "Hf": 0.03, "Y": 0.15, "Ba": 0.05}, "threshold_shift_V": -1.57, "largest_force_left_eV_per_angstrom": 0.087, "dopants": {"Ba": {"effective_coordination_number": 5.61, "oxygen_bond_angstrom": 2.741, "share_of_its_oxygens_on_Si": 0.33, "share_of_its_oxygens_on_Hf": 0.83}, "Y": {"effective_coordination_number": 4.54, "oxygen_bond_angstrom": 2.206, "share_of_its_oxygens_on_Si": 0.59, "share_of_its_oxygens_on_Hf": 0.41}}, "Si_O_Si_bridges": 41, "oxygens_on_one_Si": 14, "O_O_bonds": 0}, "structure_from_the_learned_potentials": {"cell_angstrom": [10.5, 10.5, 30.0], "elements": "O O Si O Si Si Si O O O O Si O O O O O O O Si O Si O Si O Si Si O O Si O Si O O O O O Si O O Si O Si Si O O Si O O O O Si Si O O O Si O Si O O O O O O O O Si O Si Si O O O O O Hf O O Hf Hf Hf O O Hf O O O O O Hf O O Hf Hf Hf Hf O O O O O Hf O Hf O O O Hf O O O O O O O Hf Hf Hf Hf Hf O Hf Hf O O O O O O Hf O O Hf O O O Hf O O Hf O O O O Y O O O Ba Ba O Y O O Y Y Ba O O O Ba", "tags": "101011100100100101101010100100100100001110111010000001001110011101100010112121111111211222211212121111211221211222221111112121111111211112211111111111111111111111", "positions_angstrom": [[3.745, 1.28, 10.055], [4.858, 1.587, 7.723], [4.971, 6.881, 9.58], [4.294, 5.002, 6.802], [0.926, 3.338, 11.425], [3.068, 1.311, 11.508], [1.552, 2.436, 16.754], [9.667, 4.363, 6.206], [8.791, 8.791, 8.349], [1.456, 1.717, 11.189], [9.619, 6.216, 7.869], [8.195, 3.984, 6.827], [4.166, 6.054, 10.698], [8.882, 0.385, 5.255], [7.023, 5.058, 6.47], [10.104, 3.543, 10.503], [2.601, 3.229, 5.99], [3.024, 10.27, 12.071], [7.69, 2.622, 10.81], [2.325, 1.642, 6.091], [1.366, 6.57, 14.602], [7.65, 1.052, 6.1], [7.336, 6.345, 15.27], [9.894, 7.629, 8.606], [5.358, 8.908, 12.673], [5.708, 5.776, 7.058], [1.197, 8.036, 6.33], [9.292, 6.284, 12.781], [0.794, 8.129, 7.927], [0.125, 5.529, 6.775], [5.76, 8.161, 10.188], [8.999, 10.402, 8.355], [2.305, 1.253, 7.694], [3.528, 5.19, 13.062], [0.942, 1.291, 5.348], [7.701, 0.554, 7.652], [5.988, 5.991, 8.646], [3.509, 1.893, 8.601], [6.889, 10.449, 11.169], [7.726, 7.948, 11.817], [2.907, 5.633, 11.652], [0.524, 9.231, 5.477], [6.433, 8.918, 11.43], [3.956, 9.567, 13.261], [0.741, 3.407, 13.009], [8.339, 3.732, 8.423], [1.557, 7.59, 13.384], [3.242, 3.494, 8.61], [4.696, 9.592, 7.167], [5.389, 7.23, 6.397], [7.774, 2.646, 6.048], [4.857, 0.524, 6.465], [4.173, 8.086, 7.074], [8.158, 5.3, 10.63], [3.883, 7.493, 8.568], [3.593, 0.827, 5.482], [8.546, 3.79, 10.04], [3.018, 8.338, 13.702], [8.778, 6.672, 11.327], [1.544, 5.079, 7.435], [6.196, 0.616, 5.567], [9.017, 0.961, 12.479], [2.071, 4.395, 10.966], [9.817, 7.377, 10.245], [0.556, 6.672, 5.709], [9.43, 0.24, 9.862], [1.87, 6.872, 11.925], [10.387, 0.167, 5.835], [2.803, 8.039, 6.214], [2.924, 4.26, 7.205], [7.56, 1.314, 11.843], [10.269, 0.291, 7.445], [5.046, 2.743, 21.39], [0.475, 1.071, 20.575], [6.122, 4.484, 22.922], [3.13, 4.467, 20.155], [1.847, 6.23, 23.898], [8.112, 0.941, 17.998], [9.393, 4.606, 16.3], [1.709, 6.204, 20.13], [8.042, 6.207, 17.178], [3.717, 10.216, 16.75], [7.617, 2.719, 20.347], [8.552, 8.049, 21.924], [9.532, 0.981, 23.676], [2.075, 2.687, 18.255], [3.501, 8.268, 16.357], [6.12, 0.983, 22.929], [8.318, 2.731, 24.023], [3.176, 7.982, 23.86], [7.01, 6.236, 22.303], [7.811, 8.069, 18.109], [9.638, 7.341, 16.184], [1.847, 9.727, 23.902], [4.125, 7.985, 22.016], [7.01, 2.732, 22.304], [1.579, 2.765, 20.182], [8.316, 6.226, 24.019], [7.747, 6.26, 20.374], [3.274, 7.851, 20.077], [2.221, 6.36, 18.156], [0.564, 7.867, 20.394], [9.534, 4.482, 23.664], [2.253, 9.852, 18.163], [6.96, 9.852, 17.482], [3.172, 0.979, 23.85], [0.095, 2.724, 22.96], [6.632, 1.811, 13.065], [7.01, 9.733, 22.307], [8.527, 4.459, 21.95], [5.078, 6.223, 21.45], [8.315, 9.727, 24.029], [0.094, 6.229, 22.963], [0.094, 9.727, 22.972], [6.119, 7.983, 22.93], [0.807, 4.477, 24.736], [4.095, 4.49, 22.024], [4.067, 0.971, 21.962], [5.796, 1.752, 14.919], [8.902, 4.521, 19.93], [8.763, 2.848, 17.18], [8.519, 0.955, 21.957], [9.532, 7.982, 23.672], [8.983, 8.005, 19.881], [3.174, 4.483, 23.848], [4.733, 3.33, 15.187], [5.464, 0.84, 16.756], [2.536, 9.651, 21.988], [7.64, 9.477, 15.676], [4.369, 10.484, 14.53], [4.013, 7.498, 18.178], [5.052, 9.734, 21.478], [0.807, 0.982, 24.745], [8.965, 0.981, 19.948], [10.053, 9.763, 19.163], [5.09, 9.262, 18.098], [0.483, 4.578, 20.447], [1.846, 2.728, 23.896], [0.806, 7.976, 24.744], [9.652, 6.162, 18.667], [1.576, 9.856, 20.068], [2.593, 6.243, 22.03], [7.676, 9.763, 20.245], [2.562, 2.79, 22.045], [2.447, 1.259, 16.044], [8.617, 7.833, 14.381], [0.003, 1.959, 16.541], [3.693, 2.217, 12.612], [7.656, 4.36, 18.162], [8.789, 3.894, 13.794], [0.037, 9.82, 16.664], [2.992, 1.028, 20.228], [2.801, 3.458, 14.106], [9.799, 2.803, 19.028], [5.36, 6.192, 17.634], [0.731, 5.839, 16.558], [0.034, 10.352, 11.586], [5.065, 3.589, 18.553], [0.361, 8.726, 13.222], [7.504, 2.472, 15.667], [1.734, 3.865, 15.987], [4.816, 6.396, 14.954]]}, "structure_after_r2SCAN": {"cell_angstrom": [10.5, 10.5, 30.0], "elements": "O O Si O Si Si Si O O O O Si O O O O O O O Si O Si O Si O Si Si O O Si O Si O O O O O Si O O Si O Si Si O O Si O O O O Si Si O O O Si O Si O O O O O O O O Si O Si Si O O O O O Hf O O Hf Hf Hf O O Hf O O O O O Hf O O Hf Hf Hf Hf O O O O O Hf O Hf O O O Hf O O O O O O O Hf Hf Hf Hf Hf O Hf Hf O O O O O O Hf O O Hf O O O Hf O O Hf O O O O Y O O O Ba Ba O Y O O Y Y Ba O O O Ba", "tags": "101011100100100101101010100100100100001110111010000001001110011101100010112121111111211222211212121111211221211222221111112121111111211112211111111111111111111111", "positions_angstrom": [[3.769, 1.26, 10.032], [4.858, 1.587, 7.723], [5.0, 6.92, 9.57], [4.294, 5.002, 6.802], [0.961, 3.447, 11.366], [3.09, 1.407, 11.478], [1.598, 2.582, 16.644], [9.667, 4.363, 6.206], [8.791, 8.791, 8.349], [1.499, 1.84, 11.113], [9.619, 6.216, 7.869], [8.195, 3.984, 6.827], [4.22, 6.135, 10.723], [8.882, 0.385, 5.255], [7.023, 5.058, 6.47], [10.131, 3.621, 10.453], [2.601, 3.229, 5.99], [2.986, 10.389, 12.082], [7.732, 2.666, 10.8], [2.325, 1.642, 6.091], [1.392, 6.684, 14.522], [7.65, 1.052, 6.1], [7.351, 6.488, 15.156], [9.894, 7.629, 8.606], [5.355, 9.016, 12.558], [5.708, 5.776, 7.058], [1.197, 8.036, 6.33], [9.335, 6.399, 12.759], [0.794, 8.129, 7.927], [0.125, 5.529, 6.775], [5.808, 8.223, 10.089], [8.999, 10.402, 8.355], [2.305, 1.253, 7.694], [3.498, 5.269, 13.032], [0.942, 1.291, 5.348], [7.701, 0.554, 7.652], [5.988, 5.991, 8.646], [3.509, 1.893, 8.601], [6.95, 10.498, 11.09], [7.713, 7.984, 11.76], [2.914, 5.732, 11.622], [0.524, 9.231, 5.477], [6.454, 8.983, 11.346], [3.978, 9.66, 13.207], [0.778, 3.501, 12.948], [8.339, 3.732, 8.423], [1.584, 7.699, 13.313], [3.242, 3.494, 8.61], [4.696, 9.592, 7.167], [5.389, 7.23, 6.397], [7.774, 2.646, 6.048], [4.857, 0.524, 6.465], [4.173, 8.086, 7.074], [8.168, 5.34, 10.637], [3.883, 7.493, 8.568], [3.593, 0.827, 5.482], [8.565, 3.839, 10.032], [3.057, 8.418, 13.627], [8.789, 6.728, 11.31], [1.544, 5.079, 7.435], [6.196, 0.616, 5.567], [9.046, 1.005, 12.466], [2.079, 4.52, 10.889], [9.839, 7.389, 10.228], [0.556, 6.672, 5.709], [9.462, 0.253, 9.844], [1.888, 6.985, 11.849], [10.387, 0.167, 5.835], [2.803, 8.039, 6.214], [2.924, 4.26, 7.205], [7.594, 1.35, 11.812], [10.269, 0.291, 7.445], [5.106, 2.908, 21.238], [0.529, 1.225, 20.458], [6.167, 4.65, 22.781], [3.18, 4.618, 20.016], [1.892, 6.396, 23.758], [8.19, 1.093, 17.865], [9.415, 4.754, 16.17], [1.769, 6.35, 20.016], [8.071, 6.343, 17.066], [3.76, 10.346, 16.656], [7.684, 2.871, 20.211], [8.589, 8.233, 21.775], [9.577, 1.147, 23.536], [2.124, 2.786, 18.143], [3.554, 8.401, 16.258], [6.165, 1.149, 22.788], [8.363, 2.897, 23.882], [3.221, 8.148, 23.719], [7.055, 6.402, 22.163], [7.847, 8.201, 17.991], [9.649, 7.501, 16.067], [1.892, 9.893, 23.761], [4.175, 8.155, 21.887], [7.055, 2.898, 22.163], [1.633, 2.913, 20.066], [8.361, 6.392, 23.878], [7.808, 6.418, 20.238], [3.307, 8.022, 19.947], [2.265, 6.508, 18.036], [0.6, 7.996, 20.266], [9.579, 4.648, 23.523], [2.267, 10.019, 18.018], [6.994, 9.997, 17.448], [3.217, 1.145, 23.709], [0.14, 2.889, 22.819], [6.63, 1.819, 13.003], [7.055, 9.899, 22.166], [8.564, 4.621, 21.813], [5.134, 6.392, 21.3], [8.36, 9.893, 23.889], [0.139, 6.395, 22.822], [0.139, 9.893, 22.831], [6.164, 8.149, 22.79], [0.852, 4.642, 24.596], [4.151, 4.655, 21.89], [4.119, 1.138, 21.832], [5.848, 1.866, 14.879], [8.959, 4.672, 19.806], [8.812, 2.999, 17.075], [8.56, 1.098, 21.817], [9.577, 8.148, 23.531], [9.039, 8.155, 19.748], [3.219, 4.649, 23.708], [4.8, 3.461, 15.104], [5.496, 1.006, 16.719], [2.591, 9.812, 21.853], [7.628, 9.641, 15.621], [4.417, 10.572, 14.465], [4.056, 7.622, 18.064], [5.106, 9.899, 21.338], [0.852, 1.148, 24.605], [9.029, 1.138, 19.821], [10.115, 9.913, 19.044], [5.112, 9.393, 17.997], [0.532, 4.736, 20.321], [1.891, 2.894, 23.756], [0.851, 8.142, 24.603], [9.693, 6.305, 18.515], [1.63, 10.006, 19.938], [2.658, 6.403, 21.896], [7.702, 9.934, 20.058], [2.627, 2.945, 21.912], [2.509, 1.446, 15.882], [8.603, 7.998, 14.31], [0.051, 2.117, 16.407], [3.747, 2.345, 12.526], [7.702, 4.501, 18.045], [8.822, 4.023, 13.714], [0.046, 9.984, 16.536], [3.052, 1.181, 20.088], [2.837, 3.518, 14.075], [9.862, 2.959, 18.899], [5.387, 6.31, 17.508], [0.744, 6.0, 16.472], [0.105, 10.464, 11.571], [5.081, 3.67, 18.4], [0.403, 8.845, 13.151], [7.547, 2.621, 15.557], [1.784, 4.034, 15.924], [4.823, 6.483, 14.881]]}, "run_times": ["melt and quench of 2 cells with the learned potential PET-MAD, 64 runs (162 atoms): 2,029 to 4,530 s each on 4 vCPUs (AMD EPYC, Intel Xeon).", "r²SCAN relaxation, 128 runs (162 atoms): 105 to 1,453 s each on 16 vCPUs (AMD EPYC, Intel Xeon).", "HSE06 single point, 4 runs (162 atoms): 361 to 460 s each on 16 vCPUs (AMD EPYC)."]}